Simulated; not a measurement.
{"formula": "HfVSi", "space_group": "P4/nmm", "property": "electric field gradients and quadrupole couplings", "method": {"name": "r²SCAN", "program": "dft", "known_error": "In our tests on 74 crystals, 83 quadrupole couplings of various elements lay typically 10% from the measured ones, and within 25% four times in five, though small ones can be far off."}, "notes": ["The gradients are for atoms at rest. Vzz is the tensor's principal value of largest size. A coupling is the size of eQVzz/h, for the isotope's tabulated quadrupole moment Q (Stone, IAEA, INDC(NDS)-0833, 2021).", "Spin–orbit coupling is left out, which can move the gradients at and beside Hf. In our tests it moved some heavy elements' by next to nothing, and Bi's in Bi₂Se₃ by over half."], "caution": "Some of these results are doubtful; see the notes after them.", "structure": {"origin_choice": 2, "cell": {"a": 3.645, "c": 7.152}, "sites": [["Hf", "2c", 0.25, 0.25, 0.3608], ["V", "2a", 0.75, 0.25, 0], ["Si", "2c", 0.25, 0.25, 0.7529]], "relaxed_in": "r²SCAN", "starting_structure": "a calculated one from the Materials Project"}, "values": {"sites": {"Hf": {"Vzz_1e21_V_per_m2": -9.6, "asymmetry": 0.0, "isotope": "177Hf", "quadrupole_coupling_size_MHz": 782, "highest_NQR_line_MHz": 168}, "V": {"Vzz_1e21_V_per_m2": 0.29, "asymmetry": 0.0, "Vzz_axis": "along c", "isotope": "51V", "quadrupole_coupling_size_MHz": 0.364, "highest_NQR_line_MHz": 0.078}, "Si": {"Vzz_1e21_V_per_m2": -0.48, "asymmetry": 0.0}}}, "ground_state": {"method": "r²SCAN", "program": "dft", "energy_above_hull_meV_per_atom": 0, "magnetic_order": "none"}, "notes_on_the_results": {"notes": ["By Löwdin's projections, V's d orbitals hold 4.02 electrons, and dxy + dx²−y² − (dxz + dyz)/2 − dz² is +0.09, with z along the axis of Vzz. These counts move charge from anions to cations, so they compare only between sites with like neighbours, and to about 0.03 electron. A positive imbalance makes Vzz more positive, but uneven p orbitals, which aren't counted, often outweigh it.", "At Hf and Si, a coarser mesh of k-points may change the gradient by up to a quarter, or by 0.04 × 10²¹ V/m² where it is small.", "The remaining notes are on the crystal's structure and ground state.", "Learned potentials relaxed some other structures of this formula and put them higher, and DFT didn't calculate them, so one may still be lower."]}, "run_times": {"this_property": ["r²SCAN single point with electric field gradients (6 atoms, 3,872 k-points): 6 s on 16 vCPUs (AMD EPYC).", "r²SCAN single point with electric field gradients (6 atoms, 1,960 k-points): 14 s on 4 vCPUs (AMD EPYC).", "r²SCAN single point (6 atoms, 968 k-points): 8 s on 4 vCPUs (AMD EPYC).", "Together these used 3.1 vCPU-minutes."]}}